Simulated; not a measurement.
{"material": "amorphous Ga₀.₅Si₀.₅O₁.₀₇N₀.₄₆ on InSb", "family": "amorphous insulators on silicon, germanium and other cubic channels", "design": {"channel": "InSb", "host": "Si", "guest": "Ga", "share": 0.5, "nitrogen": 0.3}, "what": "one periodic stack of amorphous Ga₀.₅Si₀.₅O₁.₀₇N₀.₄₆ and InSb(001), with two interfaces", "formula": "Ga43In48N43O98Sb40Si43", "method": "A stack is periodic, with two abrupt interfaces on InSb(001), and has no native oxide, interlayer, hydrogen or fixed charge. Both of the channel's faces end in In. The insulator has just enough extra anions to take the electrons of the faces' cut bonds. The insulator was melted and quenched between the faces by the learned potential PET-MAD, with every mass set to 25 u, under restraints that keep the channel whole, its back bonds free of anions, the anions apart and the film unpolarised. Then r²SCAN relaxed it for up to about eight steps at one k-point, with the channel's inner planes held, and lined up the two sides by the potentials at their atoms. The insulator's edges are medians over 6 cells of the glass alone, which PET-MAD quenched and r²SCAN relaxed. They are from PBE0 with 1/ε∞ of exact exchange, in one snapshot of PET-MAD's zero-point and 300 K vibrations. The channel's edges are HSE06's at r²SCAN's lattice, with the valence edge raised as spin–orbit coupling raises r²SCAN's. The code is our DFT code, but for the channel's lattice and spin–orbit shift and the glass's ε∞, which are VASP's.", "check_against_measurements": {"summary": "This method failed its check, against internal photoemission from one group on 12 channels and photoemission from seven groups on silicon. Between channels, a change in the insulator's conduction edge over the channel's valence edge was 0.68 eV off (root mean square), where 0.5 was allowed and predicting no change gives 0.70. A change of insulator was 0.69 eV off for electrons, against 0.64, and 0.87 for holes, against 0.92. Without silica, both were about twice as far off as predicting no change. Against internal photoemission, the conduction edges of insulators other than silica lay 0.5 eV too low on silicon, on average, and 0.5 eV too high on germanium. Barriers for holes were 0.7 eV too high on average, and Al₂O₃'s and HfO₂'s on silicon 0.9 to 2.3 eV too high. Nine of the alloy channels weren't compared, SiGe among them. The channel's gap, which the barrier for electrons subtracts, is unchecked, as are the density, the permittivity and the bonds.", "properties": {}}, "caveats": ["The potential feels no long-range field, and it sets where the ions near the interface end up, and so the interface's dipole. Melting eight pairs again in r²SCAN moved their mean barriers by up to 0.7 eV, and the standard errors leave that out.", "A stack has a gap if r²SCAN gives it over 0.3 eV at its one k-point. The others are averaged in, and the mean is unsound if they are the majority.", "By our own rule, a cell is partly crystallised if its cations' strongest Bragg peak is over half a perfect crystal's. Glassy ones have 0.15 to 0.4 of it, and some lie between.", "The hybrid's gaps of these glasses can miss those of real films by about 2 eV either way. Silica's is 9.9 eV against a measured 8.9 (Afanas'ev and Stesmans, 2000)."], "caution": "Some of these results are doubtful; see the notes after them.", "this_stack": {"electron_barrier_ev": 3.176, "hole_barrier_ev": 2.096, "r2scan_gap_at_one_k_point_ev": 0.694}, "mean_of_all_stacks": {"electron_barrier_ev": 2.907, "hole_barrier_ev": 2.369, "percent_with_a_gap": 80.0}, "partly_crystallised": false, "strongest_bragg_peak_of_the_cations": 0.147, "mean_atom_of_the_channel_faces": {"bonds_to_insulator_anions": 1.875, "bonds_to_insulator_cations": 0.188, "bonds_along_the_face": 0.0, "share_with_under_four_bonds": 0.312}, "largest_force_left_ev_angstrom": 0.133, "quench_ps": 14.1, "structure_from_learned_potential": {"lattice_angstrom": [[13.113, 0.0, 0.0], [0.0, 13.113, 0.0], [0.0, 0.0, 35.598]], "sites_fractional": [["In", 0.0041, 0.0827, 0.4525], ["In", 0.2197, 0.249, 0.4801], ["In", 0.0261, 0.5005, 0.4545], ["In", 0.197, 0.745, 0.4504], ["In", 0.5012, 0.003, 0.4498], ["In", 0.6695, 0.3092, 0.4799], ["In", 0.5084, 0.5308, 0.4322], ["In", 0.7094, 0.7213, 0.4594], ["Sb", 0.1454, 0.3646, 0.4137], ["Sb", 0.3557, 0.1357, 0.4212], ["Sb", 0.1066, 0.9073, 0.4141], ["Sb", 0.3509, 0.6484, 0.4068], ["Sb", 0.6293, 0.3728, 0.4079], ["Sb", 0.8513, 0.1814, 0.4125], ["Sb", 0.6443, 0.8835, 0.4117], ["Sb", 0.8772, 0.629, 0.4197], ["In", 0.0052, 0.2551, 0.3671], ["In", 0.2545, 0.003, 0.3685], ["In", 0.0006, 0.7555, 0.3696], ["In", 0.249, 0.4984, 0.3656], ["In", 0.4897, 0.2398, 0.3689], ["In", 0.7713, 0.0199, 0.3687], ["In", 0.5086, 0.7635, 0.3678], ["In", 0.763, 0.5091, 0.3678], ["Sb", 0.125, 0.125, 0.3223], ["Sb", 0.375, 0.375, 0.3223], ["Sb", 0.125, 0.625, 0.3223], ["Sb", 0.375, 0.875, 0.3223], ["Sb", 0.625, 0.125, 0.3223], ["Sb", 0.875, 0.375, 0.3223], ["Sb", 0.625, 0.625, 0.3223], ["Sb", 0.875, 0.875, 0.3223], ["In", 0.0, 0.0, 0.2763], ["In", 0.25, 0.25, 0.2763], ["In", 0.0, 0.5, 0.2763], ["In", 0.25, 0.75, 0.2763], ["In", 0.5, 0.0, 0.2763], ["In", 0.75, 0.25, 0.2763], ["In", 0.5, 0.5, 0.2763], ["In", 0.75, 0.75, 0.2763], ["Sb", 0.125, 0.375, 0.2302], ["Sb", 0.375, 0.125, 0.2302], ["Sb", 0.125, 0.875, 0.2302], ["Sb", 0.375, 0.625, 0.2302], ["Sb", 0.625, 0.375, 0.2302], ["Sb", 0.875, 0.125, 0.2302], ["Sb", 0.625, 0.875, 0.2302], ["Sb", 0.875, 0.625, 0.2302], ["In", 0.0, 0.25, 0.1842], ["In", 0.25, 0.0, 0.1842], ["In", 0.0, 0.75, 0.1842], ["In", 0.25, 0.5, 0.1842], ["In", 0.5, 0.25, 0.1842], ["In", 0.75, 0.0, 0.1842], ["In", 0.5, 0.75, 0.1842], ["In", 0.75, 0.5, 0.1842], ["Sb", 0.125, 0.125, 0.1381], ["Sb", 0.375, 0.375, 0.1381], ["Sb", 0.125, 0.625, 0.1381], ["Sb", 0.375, 0.875, 0.1381], ["Sb", 0.625, 0.125, 0.1381], ["Sb", 0.875, 0.375, 0.1381], ["Sb", 0.625, 0.625, 0.1381], ["Sb", 0.875, 0.875, 0.1381], ["In", 0.0075, 0.9882, 0.0916], ["In", 0.2498, 0.2501, 0.0928], ["In", 0.9922, 0.5088, 0.0941], ["In", 0.2442, 0.7548, 0.093], ["In", 0.5077, 0.9931, 0.0936], ["In", 0.7531, 0.2451, 0.0915], ["In", 0.4986, 0.5023, 0.0941], ["In", 0.7477, 0.7532, 0.0877], ["Sb", 0.1098, 0.3703, 0.0519], ["Sb", 0.3862, 0.1261, 0.0513], ["Sb", 0.1394, 0.88, 0.042], ["Sb", 0.3683, 0.6267, 0.0503], ["Sb", 0.6184, 0.3736, 0.0507], ["Sb", 0.8797, 0.1113, 0.0469], ["Sb", 0.6148, 0.8826, 0.0385], ["Sb", 0.8911, 0.6367, 0.0416], ["In", 0.9922, 0.2496, 0.0029], ["In", 0.2946, 0.0002, 0.9983], ["In", 0.0501, 0.7405, 0.9902], ["In", 0.2165, 0.5156, 0.0128], ["In", 0.5147, 0.2323, 0.0017], ["In", 0.7154, 0.0526, 0.9989], ["In", 0.4567, 0.7642, 0.9999], ["In", 0.7893, 0.462, 0.0163], ["O", 0.091, 0.0771, 0.845], ["Si", 0.8501, 0.1374, 0.633], ["N", 0.3386, 0.3302, 0.5156], ["O", 0.7694, 0.5845, 0.756], ["O", 0.592, 0.9338, 0.8012], ["O", 0.3707, 0.7538, 0.6837], ["O", 0.0377, 0.8466, 0.6652], ["Ga", 0.373, 0.4099, 0.6994], ["O", 0.9074, 0.0334, 0.6309], ["O", 0.1314, 0.6105, 0.9735], ["Ga", 0.0355, 0.9896, 0.6167], ["Ga", 0.2777, 0.6483, 0.7071], ["O", 0.8744, 0.8542, 0.7265], ["O", 0.4062, 0.9216, 0.7575], ["Ga", 0.8218, 0.3364, 0.5633], ["Si", 0.9463, 0.227, 0.8462], ["O", 0.3277, 0.3725, 0.8942], ["N", 0.0668, 0.243, 0.9504], ["N", 0.0714, 0.7943, 0.7382], ["N", 0.2142, 0.0981, 0.7059], ["O", 0.6627, 0.0766, 0.8538], ["N", 0.9801, 0.6569, 0.6126], ["O", 0.1087, 0.6372, 0.4798], ["N", 0.0937, 0.1474, 0.4991], ["Si", 0.9884, 0.6665, 0.8287], ["N", 0.5703, 0.6429, 0.4638], ["O", 0.7523, 0.8137, 0.8993], ["O", 0.9594, 0.7787, 0.9426], ["O", 0.8906, 0.9794, 0.466], ["Si", 0.6884, 0.0045, 0.8163], ["Si", 0.1047, 0.0743, 0.7295], ["Ga", 0.4647, 0.4386, 0.802], ["Si", 0.5499, 0.3562, 0.7271], ["O", 0.7231, 0.7375, 0.705], ["N", 0.8971, 0.7516, 0.8185], ["N", 0.2852, 0.2994, 0.6902], ["N", 0.9715, 0.3258, 0.5654], ["O", 0.0362, 0.3914, 0.4975], ["Ga", 0.0382, 0.8132, 0.9008], ["Ga", 0.5936, 0.5881, 0.8453], ["O", 0.1678, 0.6938, 0.6807], ["Si", 0.3239, 0.8671, 0.8562], ["O", 0.3242, 0.8501, 0.9762], ["Si", 0.9058, 0.8813, 0.824], ["O", 0.8924, 0.8779, 0.5292], ["O", 0.4453, 0.1115, 0.886], ["Si", 0.2381, 0.0038, 0.6726], ["O", 0.343, 0.4135, 0.6275], ["Ga", 0.4395, 0.1636, 0.8362], ["O", 0.4903, 0.4948, 0.9461], ["O", 0.5226, 0.249, 0.4891], ["O", 0.5356, 0.3666, 0.5482], ["Si", 0.9672, 0.6357, 0.5666], ["O", 0.1003, 0.6698, 0.804], ["Ga", 0.7391, 0.7914, 0.8472], ["O", 0.4263, 0.3098, 0.8227], ["Si", 0.4281, 0.7216, 0.6444], ["O", 0.0375, 0.2519, 0.8755], ["Si", 0.5462, 0.7829, 0.579], ["Ga", 0.635, 0.5341, 0.7636], ["Si", 0.13, 0.1307, 0.9441], ["O", 0.4472, 0.4024, 0.7511], ["O", 0.8895, 0.1236, 0.866], ["N", 0.0074, 0.8744, 0.5916], ["O", 0.7461, 0.8447, 0.9657], ["Si", 0.347, 0.1122, 0.5745], ["O", 0.9284, 0.3726, 0.9166], ["Si", 0.2874, 0.8112, 0.9336], ["Ga", 0.926, 0.2034, 0.7592], ["N", 0.646, 0.5434, 0.5413], ["O", 0.7656, 0.4579, 0.8908], ["O", 0.7177, 0.938, 0.6964], ["O", 0.9299, 0.5611, 0.8218], ["Si", 0.9818, 0.8901, 0.744], ["Ga", 0.7005, 0.1972, 0.7604], ["N", 0.9903, 0.2243, 0.803], ["Si", 0.1207, 0.8013, 0.6929], ["Ga", 0.9891, 0.3217, 0.6226], ["Si", 0.2805, 0.2059, 0.7226], ["Ga", 0.813, 0.6282, 0.8029], ["Ga", 0.8219, 0.7432, 0.9405], ["Ga", 0.5569, 0.6406, 0.5149], ["Si", 0.4995, 0.1342, 0.7497], ["O", 0.5629, 0.2121, 0.6129], ["Si", 0.1546, 0.1514, 0.6115], ["O", 0.5381, 0.6756, 0.6615], ["N", 0.7042, 0.6655, 0.8336], ["N", 0.974, 0.9349, 0.789], ["O", 0.5149, 0.7, 0.9543], ["Ga", 0.7398, 0.286, 0.9642], ["N", 0.0492, 0.5435, 0.5477], ["Ga", 0.2906, 0.2954, 0.8097], ["O", 0.1262, 0.406, 0.9054], ["O", 0.2256, 0.6852, 0.5418], ["O", 0.1708, 0.3787, 0.556], ["Ga", 0.1812, 0.6666, 0.8505], ["N", 0.78, 0.9175, 0.8284], ["N", 0.5326, 0.4988, 0.607], ["O", 0.1421, 0.0621, 0.7737], ["Si", 0.6176, 0.9712, 0.5319], ["Si", 0.5983, 0.9631, 0.695], ["O", 0.7655, 0.2544, 0.9108], ["N", 0.473, 0.717, 0.5471], ["O", 0.9214, 0.2262, 0.6552], ["Si", 0.7793, 0.4426, 0.637], ["Ga", 0.3844, 0.8831, 0.7089], ["N", 0.3696, 0.6332, 0.6166], ["Ga", 0.7556, 0.1143, 0.8888], ["O", 0.2053, 0.3799, 0.8355], ["Ga", 0.8108, 0.2554, 0.6893], ["O", 0.5865, 0.9266, 0.9226], ["Ga", 0.3674, 0.687, 0.7913], ["O", 0.6522, 0.597, 0.9224], ["Si", 0.1558, 0.7562, 0.7716], ["O", 0.4136, 0.2767, 0.9559], ["O", 0.766, 0.016, 0.926], ["N", 0.2636, 0.6986, 0.756], ["N", 0.234, 0.2604, 0.7641], ["O", 0.2095, 0.8949, 0.6954], ["N", 0.4692, 0.825, 0.6169], ["O", 0.8418, 0.6183, 0.5588], ["O", 0.7487, 0.1473, 0.661], ["O", 0.4126, 0.9226, 0.8318], ["N", 0.74, 0.5542, 0.656], ["Si", 0.4552, 0.956, 0.6321], ["O", 0.228, 0.5104, 0.5088], ["O", 0.8552, 0.3121, 0.8494], ["N", 0.6487, 0.1827, 0.9753], ["Ga", 0.3859, 0.4088, 0.9391], ["Si", 0.4019, 0.5066, 0.6086], ["O", 0.1623, 0.8194, 0.9267], ["Ga", 0.6183, 0.5908, 0.6334], ["O", 0.6496, 0.4252, 0.732], ["O", 0.2826, 0.0577, 0.542], ["Si", 0.0413, 0.3199, 0.9138], ["N", 0.8034, 0.2034, 0.5944], ["N", 0.4427, 0.0411, 0.5954], ["O", 0.1761, 0.0942, 0.9831], ["Ga", 0.5812, 0.7227, 0.7105], ["O", 0.5214, 0.9734, 0.5043], ["O", 0.2962, 0.1652, 0.8356], ["N", 0.3037, 0.7385, 0.8438], ["Ga", 0.3684, 0.6134, 0.8646], ["O", 0.6503, 0.7006, 0.5906], ["Si", 0.8278, 0.3527, 0.8908], ["O", 0.1812, 0.8511, 0.7983], ["N", 0.074, 0.1081, 0.5766], ["Ga", 0.6874, 0.2548, 0.6235], ["O", 0.0107, 0.7283, 0.5398], ["Ga", 0.3485, 0.6668, 0.5649], ["O", 0.3926, 0.1573, 0.7307], ["Si", 0.7931, 0.8398, 0.6927], ["O", 0.3464, 0.5403, 0.693], ["N", 0.9759, 0.8987, 0.8659], ["O", 0.8503, 0.3217, 0.9944], ["Si", 0.8486, 0.9753, 0.5077], ["O", 0.5478, 0.6256, 0.7417], ["N", 0.361, 0.8765, 0.9022], ["Ga", 0.2835, 0.2923, 0.6391], ["O", 0.2314, 0.1444, 0.9135], ["Si", 0.2764, 0.4264, 0.5374], ["N", 0.2774, 0.1891, 0.6023], ["N", 0.5948, 0.4842, 0.8107], ["Si", 0.7219, 0.6451, 0.5535], ["Si", 0.4599, 0.2889, 0.5247], ["Ga", 0.1447, 0.0411, 0.5346], ["Ga", 0.9979, 0.1852, 0.5413], ["Si", 0.7462, 0.5243, 0.9294], ["O", 0.0424, 0.1837, 0.7316], ["O", 0.5012, 0.3604, 0.6858], ["Si", 0.0061, 0.8531, 0.5463], ["Si", 0.5284, 0.6025, 0.9279], ["O", 0.4445, 0.1865, 0.5545], ["O", 0.7331, 0.0834, 0.785], ["O", 0.7319, 0.3447, 0.6618], ["N", 0.7681, 0.2741, 0.5205], ["N", 0.4964, 0.6122, 0.8819], ["Ga", 0.3727, 0.1681, 0.927], ["O", 0.0229, 0.9886, 0.7187], ["N", 0.8142, 0.2545, 0.7394], ["N", 0.9101, 0.4354, 0.6356], ["Si", 0.1493, 0.6035, 0.5221], ["O", 0.4822, 0.7649, 0.7944], ["O", 0.1166, 0.2633, 0.6298], ["O", 0.6992, 0.7246, 0.5195], ["O", 0.9279, 0.6099, 0.6961], ["O", 0.4909, 0.1069, 0.7942], ["O", 0.2769, 0.4754, 0.9608], ["Ga", 0.2215, 0.5851, 0.9341], ["N", 0.6325, 0.0818, 0.5566], ["Ga", 0.1186, 0.2048, 0.7838], ["O", 0.8774, 0.0851, 0.5307], ["Ga", 0.7928, 0.607, 0.7041], ["O", 0.605, 0.8805, 0.5624], ["Ga", 0.9488, 0.568, 0.6493], ["O", 0.226, 0.9468, 0.8551], ["O", 0.5369, 0.8564, 0.7058], ["O", 0.3524, 0.5008, 0.5635], ["O", 0.0939, 0.9151, 0.5227], ["O", 0.4054, 0.0525, 0.955], ["Ga", 0.2202, 0.084, 0.8654], ["O", 0.7244, 0.9654, 0.5081], ["N", 0.5765, 0.2383, 0.7457], ["N", 0.364, 0.9719, 0.6657], ["O", 0.8339, 0.6043, 0.9425], ["O", 0.832, 0.8157, 0.6516], ["O", 0.5641, 0.9888, 0.6521], ["Si", 0.4755, 0.8887, 0.7938], ["Si", 0.0539, 0.4124, 0.5418], ["O", 0.3785, 0.5556, 0.814], ["Ga", 0.9947, 0.0314, 0.8805], ["O", 0.3124, 0.6903, 0.9321], ["Si", 0.537, 0.1255, 0.5829], ["Si", 0.7054, 0.9049, 0.9277], ["Ga", 0.7543, 0.1507, 0.5475], ["N", 0.2355, 0.5556, 0.8802], ["N", 0.7192, 0.405, 0.5937], ["O", 0.0578, 0.0455, 0.9249], ["O", 0.723, 0.4351, 0.9605], ["N", 0.1581, 0.0397, 0.637], ["Si", 0.2243, 0.4223, 0.8771], ["O", 0.5622, 0.0468, 0.7254], ["Ga", 0.9557, 0.7907, 0.6291], ["Ga", 0.4589, 0.975, 0.9146], ["O", 0.0493, 0.6889, 0.8702], ["Si", 0.6059, 0.4506, 0.5716], ["Ga", 0.1063, 0.9633, 0.8104]]}, "structure_after_r2scan": {"lattice_angstrom": [[13.113, 0.0, 0.0], [0.0, 13.113, 0.0], [0.0, 0.0, 35.598]], "sites_fractional": [["In", 0.0056, 0.0674, 0.453], ["In", 0.199, 0.2577, 0.4829], ["In", 0.0347, 0.4916, 0.456], ["In", 0.1949, 0.7547, 0.4582], ["In", 0.5042, 0.9977, 0.4492], ["In", 0.6627, 0.3121, 0.4819], ["In", 0.4986, 0.5309, 0.4332], ["In", 0.7103, 0.714, 0.4595], ["Sb", 0.1461, 0.3587, 0.4117], ["Sb", 0.3581, 0.1338, 0.4234], ["Sb", 0.1093, 0.9048, 0.4127], ["Sb", 0.3427, 0.6537, 0.4092], ["Sb", 0.6209, 0.374, 0.409], ["Sb", 0.8527, 0.1731, 0.4152], ["Sb", 0.6456, 0.8764, 0.4112], ["Sb", 0.8794, 0.6187, 0.4217], ["In", 0.9992, 0.2506, 0.3672], ["In", 0.2597, 0.0064, 0.369], ["In", 0.9971, 0.7502, 0.3707], ["In", 0.2496, 0.4998, 0.3661], ["In", 0.487, 0.2362, 0.3696], ["In", 0.7697, 0.0178, 0.3693], ["In", 0.5049, 0.7598, 0.3684], ["In", 0.7596, 0.5053, 0.3689], ["Sb", 0.125, 0.125, 0.3223], ["Sb", 0.375, 0.375, 0.3223], ["Sb", 0.125, 0.625, 0.3223], ["Sb", 0.375, 0.875, 0.3223], ["Sb", 0.625, 0.125, 0.3223], ["Sb", 0.875, 0.375, 0.3223], ["Sb", 0.625, 0.625, 0.3223], ["Sb", 0.875, 0.875, 0.3223], ["In", 0.0, 0.0, 0.2763], ["In", 0.25, 0.25, 0.2763], ["In", 0.0, 0.5, 0.2763], ["In", 0.25, 0.75, 0.2763], ["In", 0.5, 0.0, 0.2763], ["In", 0.75, 0.25, 0.2763], ["In", 0.5, 0.5, 0.2763], ["In", 0.75, 0.75, 0.2763], ["Sb", 0.125, 0.375, 0.2302], ["Sb", 0.375, 0.125, 0.2302], ["Sb", 0.125, 0.875, 0.2302], ["Sb", 0.375, 0.625, 0.2302], ["Sb", 0.625, 0.375, 0.2302], ["Sb", 0.875, 0.125, 0.2302], ["Sb", 0.625, 0.875, 0.2302], ["Sb", 0.875, 0.625, 0.2302], ["In", 0.0, 0.25, 0.1842], ["In", 0.25, 0.0, 0.1842], ["In", 0.0, 0.75, 0.1842], ["In", 0.25, 0.5, 0.1842], ["In", 0.5, 0.25, 0.1842], ["In", 0.75, 0.0, 0.1842], ["In", 0.5, 0.75, 0.1842], ["In", 0.75, 0.5, 0.1842], ["Sb", 0.125, 0.125, 0.1381], ["Sb", 0.375, 0.375, 0.1381], ["Sb", 0.125, 0.625, 0.1381], ["Sb", 0.375, 0.875, 0.1381], ["Sb", 0.625, 0.125, 0.1381], ["Sb", 0.875, 0.375, 0.1381], ["Sb", 0.625, 0.625, 0.1381], ["Sb", 0.875, 0.875, 0.1381], ["In", 0.0088, 0.9862, 0.0906], ["In", 0.2528, 0.2474, 0.0927], ["In", 0.9948, 0.5068, 0.0933], ["In", 0.2459, 0.753, 0.0926], ["In", 0.5093, 0.9915, 0.0931], ["In", 0.755, 0.2426, 0.0911], ["In", 0.5005, 0.5006, 0.0938], ["In", 0.7501, 0.7513, 0.087], ["Sb", 0.1133, 0.3669, 0.051], ["Sb", 0.3889, 0.1251, 0.0503], ["Sb", 0.142, 0.8778, 0.0409], ["Sb", 0.3702, 0.6239, 0.0497], ["Sb", 0.6204, 0.3719, 0.0495], ["Sb", 0.8809, 0.1086, 0.0454], ["Sb", 0.6164, 0.8796, 0.0377], ["Sb", 0.8944, 0.6349, 0.0399], ["In", 0.9968, 0.2457, 0.0017], ["In", 0.3, 0.9958, 0.9974], ["In", 0.0571, 0.7366, 0.9882], ["In", 0.2213, 0.5112, 0.0117], ["In", 0.5199, 0.2284, 0.0006], ["In", 0.7194, 0.0436, 0.9969], ["In", 0.4611, 0.7589, 0.9987], ["In", 0.7922, 0.4598, 0.0148], ["O", 0.0959, 0.0691, 0.844], ["Si", 0.8488, 0.1246, 0.6304], ["N", 0.3332, 0.3243, 0.5165], ["O", 0.7728, 0.5776, 0.7559], ["O", 0.5963, 0.9274, 0.8012], ["O", 0.3753, 0.7468, 0.6844], ["O", 0.0399, 0.8358, 0.6653], ["Ga", 0.3755, 0.4012, 0.6995], ["O", 0.906, 0.0204, 0.6275], ["O", 0.1363, 0.605, 0.9728], ["Ga", 0.0374, 0.9804, 0.6156], ["Ga", 0.2821, 0.6411, 0.7071], ["O", 0.8777, 0.8452, 0.7256], ["O", 0.4113, 0.9152, 0.7572], ["Ga", 0.8222, 0.3278, 0.5629], ["Si", 0.9518, 0.2196, 0.8456], ["O", 0.3341, 0.3678, 0.8936], ["N", 0.0722, 0.2372, 0.9497], ["N", 0.0751, 0.7869, 0.7379], ["N", 0.2172, 0.0897, 0.7053], ["O", 0.6674, 0.0677, 0.8544], ["N", 0.9816, 0.6446, 0.6112], ["O", 0.1107, 0.6307, 0.4795], ["N", 0.0912, 0.1371, 0.4994], ["Si", 0.9929, 0.6588, 0.8286], ["N", 0.5673, 0.6424, 0.4633], ["O", 0.7566, 0.8078, 0.8993], ["O", 0.9643, 0.7724, 0.9415], ["O", 0.894, 0.962, 0.4664], ["Si", 0.6933, 0.9969, 0.8164], ["Si", 0.1072, 0.0672, 0.7286], ["Ga", 0.469, 0.4312, 0.8012], ["Si", 0.5537, 0.3494, 0.7261], ["O", 0.7269, 0.7283, 0.7038], ["N", 0.9011, 0.7438, 0.8191], ["N", 0.288, 0.291, 0.6895], ["N", 0.973, 0.3156, 0.5645], ["O", 0.0622, 0.3721, 0.4983], ["Ga", 0.0442, 0.8063, 0.8998], ["Ga", 0.599, 0.5791, 0.8453], ["O", 0.1722, 0.6852, 0.6805], ["Si", 0.3291, 0.8598, 0.8562], ["O", 0.3295, 0.8448, 0.9762], ["Si", 0.9104, 0.874, 0.8235], ["O", 0.894, 0.8733, 0.5324], ["O", 0.4505, 0.1046, 0.8853], ["Si", 0.2405, 0.9954, 0.6722], ["O", 0.3427, 0.4054, 0.6256], ["Ga", 0.444, 0.1558, 0.8351], ["O", 0.4955, 0.4897, 0.9474], ["O", 0.5175, 0.245, 0.4881], ["O", 0.5328, 0.3588, 0.5473], ["Si", 0.9643, 0.6256, 0.5653], ["O", 0.104, 0.6617, 0.8035], ["Ga", 0.7464, 0.7822, 0.8469], ["O", 0.4316, 0.3022, 0.8222], ["Si", 0.4306, 0.7149, 0.6447], ["O", 0.0435, 0.2445, 0.8746], ["Si", 0.5462, 0.7757, 0.5789], ["Ga", 0.638, 0.5274, 0.7632], ["Si", 0.1355, 0.1247, 0.9433], ["O", 0.4506, 0.3944, 0.7504], ["O", 0.8949, 0.1167, 0.8658], ["N", 0.0225, 0.8605, 0.5914], ["O", 0.7525, 0.8402, 0.9658], ["Si", 0.3466, 0.102, 0.574], ["O", 0.9351, 0.366, 0.9161], ["Si", 0.2932, 0.804, 0.9337], ["Ga", 0.9306, 0.201, 0.7583], ["N", 0.6444, 0.534, 0.5403], ["O", 0.7726, 0.4511, 0.8902], ["O", 0.7226, 0.9285, 0.6943], ["O", 0.9349, 0.5529, 0.8221], ["Si", 0.9849, 0.8825, 0.7432], ["Ga", 0.7039, 0.1886, 0.7595], ["N", 0.995, 0.2172, 0.8023], ["Si", 0.1246, 0.7927, 0.6926], ["Ga", 0.9892, 0.3102, 0.6225], ["Si", 0.2846, 0.1968, 0.7219], ["Ga", 0.8169, 0.6186, 0.803], ["Ga", 0.8268, 0.7376, 0.9401], ["Ga", 0.5552, 0.6361, 0.5145], ["Si", 0.5041, 0.1269, 0.7483], ["O", 0.5634, 0.2035, 0.6102], ["Si", 0.1556, 0.1418, 0.6114], ["O", 0.5406, 0.6679, 0.6615], ["N", 0.7115, 0.6545, 0.8354], ["N", 0.9768, 0.9273, 0.7881], ["O", 0.5246, 0.6943, 0.9544], ["Ga", 0.7452, 0.2809, 0.9636], ["N", 0.0435, 0.533, 0.5446], ["Ga", 0.2962, 0.2876, 0.8088], ["O", 0.1325, 0.3991, 0.9045], ["O", 0.2234, 0.6792, 0.5417], ["O", 0.174, 0.379, 0.5608], ["Ga", 0.1866, 0.6595, 0.8493], ["N", 0.7845, 0.9092, 0.8281], ["N", 0.533, 0.4915, 0.6069], ["O", 0.1449, 0.0538, 0.7727], ["Si", 0.6184, 0.9598, 0.5306], ["Si", 0.6037, 0.9558, 0.6938], ["O", 0.7719, 0.2477, 0.9108], ["N", 0.472, 0.7108, 0.5472], ["O", 0.9214, 0.2115, 0.6532], ["Si", 0.778, 0.4312, 0.6367], ["Ga", 0.3898, 0.8775, 0.7085], ["N", 0.3708, 0.6274, 0.617], ["Ga", 0.7616, 0.1076, 0.8886], ["O", 0.2115, 0.3726, 0.8348], ["Ga", 0.8118, 0.2402, 0.6876], ["O", 0.5908, 0.9215, 0.9241], ["Ga", 0.372, 0.6806, 0.7909], ["O", 0.6577, 0.5901, 0.9218], ["Si", 0.1594, 0.7486, 0.7713], ["O", 0.4195, 0.2707, 0.9547], ["O", 0.7699, 0.0106, 0.9266], ["N", 0.2676, 0.692, 0.7559], ["N", 0.2392, 0.2513, 0.7635], ["O", 0.2125, 0.8863, 0.6947], ["N", 0.471, 0.8179, 0.617], ["O", 0.8395, 0.6087, 0.5579], ["O", 0.7482, 0.1344, 0.6588], ["O", 0.417, 0.9161, 0.8316], ["N", 0.7408, 0.5438, 0.6555], ["Si", 0.4578, 0.9486, 0.6317], ["O", 0.2273, 0.5036, 0.5097], ["O", 0.8611, 0.305, 0.8491], ["N", 0.6547, 0.1775, 0.9756], ["Ga", 0.3918, 0.4036, 0.9384], ["Si", 0.4028, 0.5008, 0.609], ["O", 0.1671, 0.8108, 0.9275], ["Ga", 0.6195, 0.5826, 0.6331], ["O", 0.6526, 0.4196, 0.7311], ["O", 0.282, 0.045, 0.5421], ["Si", 0.0477, 0.3131, 0.9127], ["N", 0.8027, 0.1933, 0.5924], ["N", 0.4441, 0.0318, 0.5942], ["O", 0.1815, 0.0896, 0.9826], ["Ga", 0.5852, 0.7158, 0.7101], ["O", 0.5226, 0.9555, 0.5027], ["O", 0.3011, 0.1574, 0.8349], ["N", 0.3092, 0.7313, 0.8438], ["Ga", 0.3744, 0.6058, 0.8638], ["O", 0.6499, 0.6912, 0.5899], ["Si", 0.8343, 0.3456, 0.8905], ["O", 0.1833, 0.8423, 0.7988], ["N", 0.0737, 0.0976, 0.5764], ["Ga", 0.6875, 0.2454, 0.6219], ["O", 0.0083, 0.7182, 0.5384], ["Ga", 0.3476, 0.6618, 0.5655], ["O", 0.3973, 0.1478, 0.7288], ["Si", 0.7978, 0.8297, 0.6914], ["O", 0.3478, 0.5314, 0.6924], ["N", 0.9818, 0.8921, 0.8652], ["O", 0.8542, 0.3181, 0.9946], ["Si", 0.8493, 0.9645, 0.5077], ["O", 0.5505, 0.6199, 0.7416], ["N", 0.3671, 0.8685, 0.9023], ["Ga", 0.2864, 0.2835, 0.6385], ["O", 0.2362, 0.1379, 0.9126], ["Si", 0.2773, 0.4226, 0.5393], ["N", 0.278, 0.18, 0.6015], ["N", 0.5987, 0.4768, 0.8102], ["Si", 0.7195, 0.6357, 0.553], ["Si", 0.4546, 0.2817, 0.5243], ["Ga", 0.1446, 0.0313, 0.5344], ["Ga", 0.995, 0.1739, 0.5414], ["Si", 0.7521, 0.5183, 0.9283], ["O", 0.0463, 0.1768, 0.7309], ["O", 0.504, 0.3536, 0.6849], ["Si", 0.0093, 0.8429, 0.5462], ["Si", 0.5341, 0.5958, 0.9279], ["O", 0.4421, 0.1771, 0.5529], ["O", 0.7375, 0.0778, 0.7859], ["O", 0.7322, 0.3319, 0.6611], ["N", 0.7694, 0.2692, 0.5189], ["N", 0.501, 0.602, 0.8821], ["Ga", 0.3772, 0.1624, 0.9258], ["O", 0.0259, 0.9808, 0.7179], ["N", 0.8169, 0.244, 0.7376], ["N", 0.9087, 0.423, 0.635], ["Si", 0.1478, 0.5963, 0.5223], ["O", 0.4864, 0.7588, 0.7945], ["O", 0.1168, 0.2532, 0.6292], ["O", 0.6979, 0.716, 0.5192], ["O", 0.9295, 0.5966, 0.6953], ["O", 0.4953, 0.1, 0.7929], ["O", 0.2822, 0.4696, 0.9603], ["Ga", 0.2271, 0.579, 0.933], ["N", 0.6306, 0.0741, 0.5531], ["Ga", 0.1234, 0.1962, 0.7831], ["O", 0.8755, 0.078, 0.5284], ["Ga", 0.7948, 0.5968, 0.7037], ["O", 0.6069, 0.8726, 0.5625], ["Ga", 0.9474, 0.5566, 0.648], ["O", 0.2307, 0.9382, 0.8559], ["O", 0.5417, 0.8497, 0.705], ["O", 0.3548, 0.4987, 0.5633], ["O", 0.095, 0.9041, 0.5206], ["O", 0.4096, 0.0476, 0.9544], ["Ga", 0.225, 0.0757, 0.8644], ["O", 0.7256, 0.9526, 0.507], ["N", 0.5806, 0.2312, 0.7444], ["N", 0.3671, 0.9648, 0.6653], ["O", 0.8392, 0.5983, 0.9421], ["O", 0.8378, 0.8039, 0.6505], ["O", 0.5672, 0.9816, 0.6512], ["Si", 0.4802, 0.8824, 0.7936], ["Si", 0.0587, 0.4014, 0.5432], ["O", 0.3833, 0.5486, 0.8134], ["Ga", 0.0006, 0.0245, 0.8798], ["O", 0.3189, 0.6833, 0.9336], ["Si", 0.5367, 0.1165, 0.5806], ["Si", 0.7102, 0.8988, 0.9277], ["Ga", 0.7524, 0.1439, 0.545], ["N", 0.2407, 0.5495, 0.8795], ["N", 0.7174, 0.3941, 0.5932], ["O", 0.0631, 0.039, 0.9245], ["O", 0.7277, 0.4293, 0.9597], ["N", 0.1602, 0.0301, 0.6365], ["Si", 0.2302, 0.4163, 0.8762], ["O", 0.5693, 0.0395, 0.7245], ["Ga", 0.9627, 0.7791, 0.6282], ["Ga", 0.4633, 0.9694, 0.914], ["O", 0.055, 0.682, 0.8697], ["Si", 0.6042, 0.4425, 0.5712], ["Ga", 0.1089, 0.9557, 0.8093]]}, "definitions": "The barrier for holes is the channel's valence edge less the insulator's, and that for electrons is the insulator's conduction edge less the channel's. By our own rule, the glass's valence edge passes over one filled level for every 20 anions, which in oxides usually puts it 0.2 to 0.7 eV under the highest, and with nitrogen can put it further. Its conduction edge passes over up to as many empty levels that are spread over fewer than ten atoms.", "notes_on_the_results": {"caveats": ["The channel has next to no gap in this calculation, and any that the real one has would lower the barrier for electrons."]}, "run_times": ["r²SCAN and HSE06 on the channel's crystal in our DFT code (8 atoms): 59 s on 16 vCPUs (AMD EPYC).", "melt, quench and vibrations of the glass with PET-MAD, 6 runs (126 atoms): 2,041 to 3,072 s each on 4 vCPUs (AMD EPYC).", "r²SCAN relaxation of the glass in our DFT code, 6 runs (126 atoms): 145 to 223 s each on 16 vCPUs (AMD EPYC).", "levels of the glass in our DFT code, once with HSE06 and twice with dielectric-dependent PBE0, 6 runs (126 atoms): 369 to 1,123 s each on 16 vCPUs (AMD EPYC, Intel Xeon).", "melt and quench of the insulator on the channel with PET-MAD, 10 runs (315 atoms): 824 to 2,307 s each on 16 vCPUs (AMD EPYC, Intel Xeon).", "r²SCAN relaxation of the stack in our DFT code, 10 runs (315 atoms): 440 to 1,023 s each on 16 vCPUs (AMD EPYC, Intel Xeon)."]}